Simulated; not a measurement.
{"formula": "Hf3NbPd2", "space_group": "P4/mmm", "property": "electric field gradients and quadrupole couplings", "method": {"name": "r²SCAN", "program": "our DFT code", "known_error": "In our tests on 74 crystals, 83 quadrupole couplings of various elements lay typically 10% from the measured ones, and within 25% four times in five, though small ones can be far off."}, "notes": ["The gradients are for atoms at rest. Vzz is the tensor's principal value of largest size. A coupling is the size of eQVzz/h, for the isotope's tabulated quadrupole moment Q (Stone, IAEA, INDC(NDS)-0833, 2021). A site's number counts its element's sites in the structure's order.", "Spin–orbit coupling is left out, which can move the gradients at and beside Hf. In our tests it moved some heavy elements' by next to nothing, and Bi's in Bi₂Se₃ by over half.", "The gradient at Pd is what is left of large parts that cancel. In our repeats of gradients over 0.3 × 10²¹ V/m² that passed our other checks, our DFT code's and VASP's sizes differed by over a quarter at 3 of 36 sites of Pd and 12 of 55 of Pt."], "caution": "Some of these results are doubtful; see the notes after them.", "structure": {"cell": {"a": 3.353, "c": 9.958}, "sites": [["Hf", "1a", 0, 0, 0], ["Hf", "2g", 0, 0, 0.3301], ["Nb", "1d", 0.5, 0.5, 0.5], ["Pd", "2h", 0.5, 0.5, 0.155]], "relaxed_in": "r²SCAN", "starting_structure": "a calculated one from the Alexandria database"}, "values": {"sites": {"Hf1": {"Vzz_1e21_V_per_m2": 10.4, "asymmetry": 0.0, "isotope": "177Hf", "quadrupole_coupling_size_MHz": 845, "highest_NQR_line_MHz": 181}, "Hf2": {"Vzz_1e21_V_per_m2": 4.28, "asymmetry": 0.0, "isotope": "177Hf", "quadrupole_coupling_size_MHz": 349, "highest_NQR_line_MHz": 74.7}, "Nb": {"Vzz_1e21_V_per_m2": 11.6, "asymmetry": 0.0, "Vzz_axis": "along c", "isotope": "93Nb", "quadrupole_coupling_size_MHz": 89.7, "highest_NQR_line_MHz": 14.9}, "Pd": {"Vzz_1e21_V_per_m2": -6.34, "asymmetry": 0.0, "isotope": "105Pd", "quadrupole_coupling_size_MHz": 101, "highest_NQR_line_MHz": 30.3}}}, "ground_state": {"method": "r²SCAN", "program": "our DFT code", "energy_above_hull_meV_per_atom": 77, "magnetic_order": "none"}, "notes_on_the_results": {"notes": ["By Löwdin's projections, Nb's d orbitals hold 4.51 electrons, and dxy + dx²−y² − (dxz + dyz)/2 − dz² is −0.06, with z along the axis of Vzz. These counts move charge from anions to cations, so they compare only between sites with like neighbours, and to about 0.03 electron. A positive imbalance makes Vzz more positive, but uneven p orbitals, which aren't counted, often outweigh it.", "At Hf1, Hf2 and Pd, a coarser mesh of k-points may change the gradient by up to a quarter, or by 0.04 × 10²¹ V/m² where it is small."]}, "run_times": {"this_property": ["Our DFT code, r²SCAN single point with electric field gradients (6 atoms, 3,468 k-points): 11 s on 16 vCPUs (AMD EPYC).", "Our DFT code, r²SCAN single point with electric field gradients (6 atoms, 1,800 k-points): 27 s on 4 vCPUs (AMD EPYC).", "Our DFT code, r²SCAN single point (6 atoms, 768 k-points): 23 s on 4 vCPUs (AMD EPYC).", "Together these used 6.3 vCPU-minutes."]}}